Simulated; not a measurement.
{"material": "amorphous Si₀.₆Hf₀.₄O₂ on Ga₂AsP", "family": "amorphous insulators on silicon, germanium and other cubic channels", "design": {"channel": "Ga2AsP", "host": "Si", "guest": "Hf", "share": 0.4, "nitrogen": 0}, "what": "one periodic stack of amorphous Si₀.₆Hf₀.₄O₂ and Ga₂AsP(001), with two interfaces", "formula": "Ga48Hf18As20O102P20Si27", "method": "A stack is periodic, with two abrupt interfaces on Ga₂AsP(001), and has no native oxide, interlayer, hydrogen or fixed charge. Both of the channel's faces end in Ga. The insulator has just enough extra anions to take the electrons of the faces' cut bonds. The channel is an unstrained, ordered cell of eight atoms, and not a random alloy. The insulator was melted and quenched between the faces by the learned potential PET-MAD, with every mass set to 25 u, under restraints that keep the channel whole, its back bonds free of anions, the anions apart and the film unpolarised. Then r²SCAN relaxed it for up to about eight steps at one k-point, with the channel's inner planes held, and lined up the two sides by the potentials at their atoms. The insulator's edges are medians over 6 cells of the glass alone, which PET-MAD quenched and r²SCAN relaxed. They are from PBE0 with 1/ε∞ of exact exchange, in one snapshot of PET-MAD's zero-point and 300 K vibrations. The channel's edges are HSE06's at r²SCAN's lattice, with the valence edge raised as spin–orbit coupling raises r²SCAN's. The code is our DFT code, but for the channel's lattice and spin–orbit shift and the glass's ε∞, which are VASP's.", "check_against_measurements": {"summary": "This method failed its check, against internal photoemission from one group on 12 channels and photoemission from seven groups on silicon. Between channels, a change in the insulator's conduction edge over the channel's valence edge was 0.68 eV off (root mean square), where 0.5 was allowed and predicting no change gives 0.70. A change of insulator was 0.69 eV off for electrons, against 0.64, and 0.87 for holes, against 0.92. Without silica, both were about twice as far off as predicting no change. Against internal photoemission, the conduction edges of insulators other than silica lay 0.5 eV too low on silicon, on average, and 0.5 eV too high on germanium. Barriers for holes were 0.7 eV too high on average, and Al₂O₃'s and HfO₂'s on silicon 0.9 to 2.3 eV too high. Nine of the alloy channels weren't compared, SiGe among them. The channel's gap, which the barrier for electrons subtracts, is unchecked, as are the density, the permittivity and the bonds.", "properties": {}}, "caveats": ["The potential feels no long-range field, and it sets where the ions near the interface end up, and so the interface's dipole. Melting eight pairs again in r²SCAN moved their mean barriers by up to 0.7 eV, and the standard errors leave that out.", "A stack has a gap if r²SCAN gives it over 0.3 eV at its one k-point. The others are averaged in, and the mean is unsound if they are the majority.", "By our own rule, a cell is partly crystallised if its cations' strongest Bragg peak is over half a perfect crystal's. Glassy ones have 0.15 to 0.4 of it, and some lie between.", "The hybrid's gaps of these glasses can miss those of real films by about 2 eV either way. Silica's is 9.9 eV against a measured 8.9 (Afanas'ev and Stesmans, 2000)."], "this_stack": {"electron_barrier_ev": 2.871, "hole_barrier_ev": 3.295, "r2scan_gap_at_one_k_point_ev": 1.842}, "mean_of_all_stacks": {"electron_barrier_ev": 2.679, "hole_barrier_ev": 3.487, "percent_with_a_gap": 100.0}, "partly_crystallised": false, "strongest_bragg_peak_of_the_cations": 0.192, "mean_atom_of_the_channel_faces": {"bonds_to_insulator_anions": 1.938, "bonds_to_insulator_cations": 0.0, "bonds_along_the_face": 0.0, "share_with_under_four_bonds": 0.062}, "largest_force_left_ev_angstrom": 0.107, "quench_ps": 13.8, "structure_from_learned_potential": {"lattice_angstrom": [[11.115, 0.0, 0.0], [0.0, 11.115, 0.0], [0.0, 0.0, 32.797]], "sites_fractional": [["Ga", 0.9695, 0.9747, 0.4249], ["Ga", 0.2571, 0.2664, 0.4208], ["Ga", 0.9904, 0.5012, 0.423], ["Ga", 0.2084, 0.7154, 0.4344], ["Ga", 0.5273, 0.0102, 0.4154], ["Ga", 0.7717, 0.3055, 0.4269], ["Ga", 0.4815, 0.4708, 0.4214], ["Ga", 0.7471, 0.767, 0.4244], ["P", 0.1245, 0.3827, 0.3812], ["As", 0.378, 0.1263, 0.3808], ["P", 0.1208, 0.8682, 0.387], ["As", 0.3659, 0.6274, 0.3879], ["P", 0.6276, 0.3823, 0.3791], ["As", 0.8717, 0.1353, 0.3863], ["P", 0.6263, 0.8709, 0.3769], ["As", 0.8682, 0.6329, 0.3816], ["Ga", 0.0046, 0.2495, 0.3408], ["Ga", 0.2429, 0.9952, 0.3413], ["Ga", 0.0044, 0.7505, 0.3401], ["Ga", 0.2457, 0.5037, 0.3397], ["Ga", 0.5093, 0.2513, 0.3382], ["Ga", 0.7512, 0.0082, 0.3394], ["Ga", 0.4979, 0.7459, 0.3394], ["Ga", 0.7462, 0.5066, 0.3382], ["P", 0.125, 0.125, 0.2965], ["As", 0.375, 0.375, 0.2965], ["P", 0.125, 0.625, 0.2965], ["As", 0.375, 0.875, 0.2965], ["P", 0.625, 0.125, 0.2965], ["As", 0.875, 0.375, 0.2965], ["P", 0.625, 0.625, 0.2965], ["As", 0.875, 0.875, 0.2965], ["Ga", 0.0044, 0.0, 0.2542], ["Ga", 0.2456, 0.25, 0.2542], ["Ga", 0.0044, 0.5, 0.2542], ["Ga", 0.2456, 0.75, 0.2542], ["Ga", 0.5044, 0.0, 0.2542], ["Ga", 0.7456, 0.25, 0.2542], ["Ga", 0.5044, 0.5, 0.2542], ["Ga", 0.7456, 0.75, 0.2542], ["P", 0.125, 0.375, 0.2118], ["As", 0.375, 0.125, 0.2118], ["P", 0.125, 0.875, 0.2118], ["As", 0.375, 0.625, 0.2118], ["P", 0.625, 0.375, 0.2118], ["As", 0.875, 0.125, 0.2118], ["P", 0.625, 0.875, 0.2118], ["As", 0.875, 0.625, 0.2118], ["Ga", 0.0044, 0.25, 0.1695], ["Ga", 0.2456, 0.0, 0.1695], ["Ga", 0.0044, 0.75, 0.1695], ["Ga", 0.2456, 0.5, 0.1695], ["Ga", 0.5044, 0.25, 0.1695], ["Ga", 0.7456, 0.0, 0.1695], ["Ga", 0.5044, 0.75, 0.1695], ["Ga", 0.7456, 0.5, 0.1695], ["P", 0.125, 0.125, 0.1271], ["As", 0.375, 0.375, 0.1271], ["P", 0.125, 0.625, 0.1271], ["As", 0.375, 0.875, 0.1271], ["P", 0.625, 0.125, 0.1271], ["As", 0.875, 0.375, 0.1271], ["P", 0.625, 0.625, 0.1271], ["As", 0.875, 0.875, 0.1271], ["Ga", 0.0095, 0.9968, 0.086], ["Ga", 0.2383, 0.2564, 0.0868], ["Ga", 0.0062, 0.5042, 0.0853], ["Ga", 0.2471, 0.7443, 0.0827], ["Ga", 0.5015, 0.0042, 0.0867], ["Ga", 0.751, 0.2458, 0.0841], ["Ga", 0.5081, 0.5001, 0.0811], ["Ga", 0.7448, 0.7464, 0.0845], ["P", 0.1332, 0.3882, 0.0425], ["As", 0.3604, 0.1239, 0.0482], ["P", 0.1121, 0.8624, 0.0428], ["As", 0.3819, 0.6319, 0.0343], ["P", 0.6274, 0.3599, 0.04], ["As", 0.8998, 0.1328, 0.0427], ["P", 0.6298, 0.8876, 0.0444], ["As", 0.8693, 0.6134, 0.0418], ["Ga", 0.0125, 0.2773, 0.9962], ["Ga", 0.2354, 0.9924, 0.0072], ["Ga", 0.9648, 0.7616, 0.9991], ["Ga", 0.2794, 0.4712, 0.9946], ["Ga", 0.4829, 0.2391, 0.003], ["Ga", 0.7761, 0.9973, 0.0059], ["Ga", 0.4889, 0.8004, 0.9987], ["Ga", 0.7698, 0.4605, 0.9981], ["O", 0.7671, 0.5569, 0.954], ["O", 0.1179, 0.8461, 0.6785], ["Hf", 0.2589, 0.2633, 0.7687], ["Si", 0.6034, 0.9331, 0.5855], ["Hf", 0.2887, 0.0343, 0.5744], ["O", 0.499, 0.1796, 0.5117], ["O", 0.5137, 0.1375, 0.6636], ["Hf", 0.5127, 0.7904, 0.6666], ["O", 0.0805, 0.2467, 0.8019], ["Hf", 0.7635, 0.4232, 0.7375], ["O", 0.41, 0.4881, 0.8705], ["O", 0.6536, 0.5633, 0.7511], ["O", 0.0225, 0.9939, 0.4779], ["Si", 0.7984, 0.0048, 0.8306], ["O", 0.5856, 0.3113, 0.7364], ["O", 0.6788, 0.3552, 0.8037], ["O", 0.0329, 0.7246, 0.8182], ["O", 0.464, 0.5815, 0.8006], ["Hf", 0.3801, 0.0961, 0.6996], ["O", 0.8992, 0.3925, 0.7837], ["Hf", 0.7802, 0.4464, 0.841], ["O", 0.4904, 0.1182, 0.9649], ["Si", 0.0817, 0.0647, 0.928], ["O", 0.6971, 0.4759, 0.6077], ["Hf", 0.7784, 0.2264, 0.9292], ["Si", 0.1913, 0.3691, 0.919], ["O", 0.27, 0.1114, 0.8156], ["O", 0.0434, 0.7079, 0.9546], ["O", 0.6563, 0.2673, 0.4647], ["O", 0.5307, 0.3945, 0.6613], ["O", 0.6817, 0.5798, 0.5326], ["O", 0.4961, 0.1948, 0.8443], ["O", 0.6937, 0.8187, 0.7569], ["O", 0.8448, 0.865, 0.9761], ["O", 0.29, 0.9265, 0.7279], ["O", 0.9562, 0.1404, 0.9211], ["O", 0.944, 0.8882, 0.6252], ["Hf", 0.4473, 0.3515, 0.5068], ["O", 0.5386, 0.8257, 0.6093], ["Hf", 0.3222, 0.9585, 0.7863], ["O", 0.894, 0.8402, 0.7007], ["O", 0.9729, 0.246, 0.7267], ["O", 0.3945, 0.0065, 0.9025], ["Si", 0.0502, 0.781, 0.9127], ["O", 0.8356, 0.8645, 0.8203], ["O", 0.9191, 0.7791, 0.8879], ["Si", 0.3363, 0.7348, 0.5326], ["O", 0.2627, 0.1987, 0.5993], ["O", 0.6866, 0.0114, 0.6186], ["Si", 0.5102, 0.5897, 0.7544], ["O", 0.5292, 0.5051, 0.4755], ["O", 0.7372, 0.9969, 0.8765], ["O", 0.6718, 0.8942, 0.5448], ["O", 0.2364, 0.7396, 0.4924], ["Si", 0.6649, 0.3754, 0.6416], ["O", 0.1906, 0.1417, 0.7232], ["O", 0.6625, 0.2467, 0.6157], ["O", 0.1426, 0.3907, 0.7503], ["O", 0.3436, 0.3767, 0.8044], ["O", 0.6573, 0.697, 0.6762], ["Si", 0.9002, 0.7444, 0.8381], ["O", 0.1565, 0.7298, 0.8844], ["O", 0.5337, 0.5711, 0.9433], ["O", 0.6855, 0.7289, 0.9066], ["O", 0.883, 0.4048, 0.4477], ["O", 0.5632, 0.888, 0.9492], ["Hf", 0.7824, 0.7131, 0.7173], ["O", 0.2106, 0.0794, 0.5229], ["O", 0.3381, 0.8639, 0.5543], ["Hf", 0.3436, 0.1484, 0.8707], ["O", 0.8891, 0.7567, 0.511], ["O", 0.3387, 0.754, 0.6713], ["Si", 0.2582, 0.8701, 0.681], ["Si", 0.6642, 0.5931, 0.9216], ["O", 0.0015, 0.0524, 0.6822], ["Si", 0.4544, 0.9909, 0.9467], ["Hf", 0.5813, 0.2013, 0.7921], ["Si", 0.1455, 0.279, 0.6107], ["O", 0.6064, 0.0274, 0.4622], ["O", 0.1348, 0.9932, 0.5986], ["O", 0.6508, 0.71, 0.4645], ["Hf", 0.0526, 0.6899, 0.5148], ["O", 0.2834, 0.623, 0.5606], ["O", 0.3139, 0.9841, 0.6553], ["Si", 0.6883, 0.4528, 0.5583], ["O", 0.8309, 0.8964, 0.4468], ["Hf", 0.0135, 0.2183, 0.8599], ["Si", 0.5898, 0.1227, 0.6226], ["Si", 0.5563, 0.8528, 0.7516], ["Si", 0.2108, 0.492, 0.5577], ["O", 0.0174, 0.2445, 0.589], ["Si", 0.4808, 0.3698, 0.7067], ["O", 0.7566, 0.3729, 0.6795], ["O", 0.1176, 0.3067, 0.9555], ["O", 0.4693, 0.6962, 0.5163], ["O", 0.851, 0.3092, 0.8756], ["O", 0.1707, 0.1576, 0.4486], ["Si", 0.0686, 0.1747, 0.6959], ["O", 0.2424, 0.8316, 0.8168], ["O", 0.7368, 0.0654, 0.9555], ["O", 0.7038, 0.0747, 0.8002], ["O", 0.8315, 0.6176, 0.8332], ["O", 0.0671, 0.9225, 0.9217], ["O", 0.4856, 0.7262, 0.7382], ["Si", 0.9869, 0.9094, 0.6719], ["O", 0.1809, 0.42, 0.5999], ["O", 0.4102, 0.3708, 0.9799], ["Hf", 0.8935, 0.2132, 0.5479], ["O", 0.0691, 0.801, 0.561], ["O", 0.3641, 0.9122, 0.9785], ["Si", 0.3605, 0.509, 0.8256], ["O", 0.7977, 0.3625, 0.546], ["O", 0.2932, 0.4042, 0.5292], ["O", 0.1539, 0.1191, 0.8882], ["O", 0.6199, 0.3044, 0.9295], ["O", 0.9179, 0.0851, 0.8354], ["O", 0.1145, 0.2601, 0.6595], ["O", 0.7502, 0.112, 0.5168], ["O", 0.1089, 0.3683, 0.8789], ["O", 0.4264, 0.1232, 0.7605], ["Si", 0.1708, 0.7168, 0.8349], ["O", 0.362, 0.2847, 0.7103], ["O", 0.0101, 0.2119, 0.5048], ["Hf", 0.7392, 0.8879, 0.9233], ["O", 0.8567, 0.325, 0.9745], ["O", 0.6633, 0.4981, 0.8831], ["Si", 0.1079, 0.1119, 0.4899], ["O", 0.2513, 0.4905, 0.9392], ["O", 0.0816, 0.5306, 0.5376], ["O", 0.926, 0.9994, 0.5551], ["O", 0.5571, 0.3949, 0.5502], ["O", 0.3804, 0.3532, 0.4455], ["Si", 0.0197, 0.9187, 0.5842], ["Hf", 0.4732, 0.4148, 0.9204], ["O", 0.3194, 0.2916, 0.9075], ["O", 0.5274, 0.9286, 0.7087], ["O", 0.4894, 0.9057, 0.7913], ["O", 0.8662, 0.5593, 0.7237], ["Hf", 0.8204, 0.9188, 0.511], ["O", 0.2384, 0.5915, 0.8247], ["O", 0.5023, 0.0536, 0.5863], ["Si", 0.6275, 0.1467, 0.4906], ["Si", 0.5872, 0.6274, 0.4981], ["Si", 0.0191, 0.3289, 0.7652], ["O", 0.4382, 0.499, 0.7251], ["O", 0.1427, 0.081, 0.9723], ["O", 0.0743, 0.6243, 0.4521]]}, "structure_after_r2scan": {"lattice_angstrom": [[11.115, 0.0, 0.0], [0.0, 11.115, 0.0], [0.0, 0.0, 32.797]], "sites_fractional": [["Ga", 0.9693, 0.9713, 0.4232], ["Ga", 0.2557, 0.2604, 0.4204], ["Ga", 0.9905, 0.4967, 0.4222], ["Ga", 0.2089, 0.7115, 0.4335], ["Ga", 0.5253, 0.0053, 0.4145], ["Ga", 0.7699, 0.302, 0.4264], ["Ga", 0.4799, 0.4658, 0.4209], ["Ga", 0.7453, 0.7632, 0.4234], ["P", 0.1246, 0.379, 0.381], ["As", 0.3776, 0.1235, 0.3803], ["P", 0.1209, 0.865, 0.3864], ["As", 0.3661, 0.6242, 0.3875], ["P", 0.6269, 0.38, 0.3786], ["As", 0.8704, 0.1332, 0.3861], ["P", 0.6251, 0.8677, 0.3759], ["As", 0.8682, 0.6302, 0.3814], ["Ga", 0.0035, 0.2475, 0.3407], ["Ga", 0.2416, 0.9937, 0.341], ["Ga", 0.0035, 0.7484, 0.3398], ["Ga", 0.2446, 0.502, 0.3396], ["Ga", 0.5085, 0.2497, 0.3382], ["Ga", 0.7499, 0.007, 0.3394], ["Ga", 0.4964, 0.7435, 0.339], ["Ga", 0.7454, 0.5054, 0.338], ["P", 0.125, 0.125, 0.2965], ["As", 0.375, 0.375, 0.2965], ["P", 0.125, 0.625, 0.2965], ["As", 0.375, 0.875, 0.2965], ["P", 0.625, 0.125, 0.2965], ["As", 0.875, 0.375, 0.2965], ["P", 0.625, 0.625, 0.2965], ["As", 0.875, 0.875, 0.2965], ["Ga", 0.0044, 0.0, 0.2542], ["Ga", 0.2456, 0.25, 0.2542], ["Ga", 0.0044, 0.5, 0.2542], ["Ga", 0.2456, 0.75, 0.2542], ["Ga", 0.5044, 0.0, 0.2542], ["Ga", 0.7456, 0.25, 0.2542], ["Ga", 0.5044, 0.5, 0.2542], ["Ga", 0.7456, 0.75, 0.2542], ["P", 0.125, 0.375, 0.2118], ["As", 0.375, 0.125, 0.2118], ["P", 0.125, 0.875, 0.2118], ["As", 0.375, 0.625, 0.2118], ["P", 0.625, 0.375, 0.2118], ["As", 0.875, 0.125, 0.2118], ["P", 0.625, 0.875, 0.2118], ["As", 0.875, 0.625, 0.2118], ["Ga", 0.0044, 0.25, 0.1695], ["Ga", 0.2456, 0.0, 0.1695], ["Ga", 0.0044, 0.75, 0.1695], ["Ga", 0.2456, 0.5, 0.1695], ["Ga", 0.5044, 0.25, 0.1695], ["Ga", 0.7456, 0.0, 0.1695], ["Ga", 0.5044, 0.75, 0.1695], ["Ga", 0.7456, 0.5, 0.1695], ["P", 0.125, 0.125, 0.1271], ["As", 0.375, 0.375, 0.1271], ["P", 0.125, 0.625, 0.1271], ["As", 0.375, 0.875, 0.1271], ["P", 0.625, 0.125, 0.1271], ["As", 0.875, 0.375, 0.1271], ["P", 0.625, 0.625, 0.1271], ["As", 0.875, 0.875, 0.1271], ["Ga", 0.0101, 0.9962, 0.0856], ["Ga", 0.2382, 0.2559, 0.0864], ["Ga", 0.0062, 0.5048, 0.0849], ["Ga", 0.2478, 0.743, 0.0827], ["Ga", 0.502, 0.0036, 0.0863], ["Ga", 0.7523, 0.2448, 0.0838], ["Ga", 0.5091, 0.4992, 0.081], ["Ga", 0.7455, 0.7459, 0.0842], ["P", 0.1339, 0.389, 0.0417], ["As", 0.3578, 0.1207, 0.0475], ["P", 0.1117, 0.8591, 0.0425], ["As", 0.3831, 0.63, 0.0337], ["P", 0.6285, 0.3585, 0.0394], ["As", 0.9012, 0.1322, 0.0414], ["P", 0.6318, 0.8878, 0.0436], ["As", 0.8694, 0.6134, 0.0407], ["Ga", 0.0144, 0.2772, 0.9957], ["Ga", 0.2353, 0.9871, 0.0063], ["Ga", 0.9673, 0.7591, 0.9971], ["Ga", 0.2814, 0.4697, 0.9934], ["Ga", 0.4836, 0.2355, 0.0036], ["Ga", 0.778, 0.9963, 0.0041], ["Ga", 0.4904, 0.799, 0.9991], ["Ga", 0.771, 0.4592, 0.997], ["O", 0.7717, 0.5537, 0.9526], ["O", 0.128, 0.831, 0.6755], ["Hf", 0.2665, 0.2474, 0.7671], ["Si", 0.611, 0.9203, 0.5826], ["Hf", 0.2919, 0.0245, 0.5725], ["O", 0.5004, 0.1704, 0.5111], ["O", 0.5227, 0.123, 0.6609], ["Hf", 0.5236, 0.7743, 0.664], ["O", 0.0906, 0.2349, 0.8004], ["Hf", 0.7724, 0.4036, 0.7347], ["O", 0.4224, 0.4713, 0.8682], ["O", 0.6623, 0.5452, 0.748], ["O", 0.0188, 0.9879, 0.477], ["Si", 0.807, 0.992, 0.8281], ["O", 0.5924, 0.2959, 0.734], ["O", 0.6855, 0.3401, 0.8017], ["O", 0.0458, 0.7103, 0.8152], ["O", 0.4729, 0.566, 0.7979], ["Hf", 0.3903, 0.0809, 0.6972], ["O", 0.9076, 0.3773, 0.7817], ["Hf", 0.7861, 0.4381, 0.8376], ["O", 0.4942, 0.1161, 0.9647], ["Si", 0.0816, 0.0536, 0.9246], ["O", 0.7021, 0.4644, 0.6061], ["Hf", 0.785, 0.226, 0.928], ["Si", 0.1949, 0.359, 0.9183], ["O", 0.2777, 0.0965, 0.8134], ["O", 0.0505, 0.7053, 0.9534], ["O", 0.654, 0.2619, 0.464], ["O", 0.5374, 0.3783, 0.6586], ["O", 0.6847, 0.5721, 0.5312], ["O", 0.4999, 0.1807, 0.8418], ["O", 0.7034, 0.8007, 0.7547], ["O", 0.8458, 0.8616, 0.9747], ["O", 0.3002, 0.9112, 0.7254], ["O", 0.9592, 0.1353, 0.9186], ["O", 0.9492, 0.876, 0.6244], ["Hf", 0.4503, 0.3428, 0.5057], ["O", 0.5481, 0.8124, 0.6068], ["Hf", 0.3319, 0.9443, 0.7838], ["O", 0.9058, 0.8199, 0.6997], ["O", 0.9804, 0.2297, 0.7255], ["O", 0.3977, 0.0026, 0.9024], ["Si", 0.0542, 0.7696, 0.9097], ["O", 0.8512, 0.8542, 0.8172], ["O", 0.9282, 0.7505, 0.8841], ["Si", 0.3372, 0.725, 0.5318], ["O", 0.2664, 0.1889, 0.5973], ["O", 0.695, 0.9982, 0.6156], ["Si", 0.5192, 0.5733, 0.7517], ["O", 0.5307, 0.4975, 0.4746], ["O", 0.745, 0.9814, 0.8736], ["O", 0.6788, 0.8838, 0.5417], ["O", 0.2383, 0.7323, 0.4916], ["Si", 0.6716, 0.3602, 0.6391], ["O", 0.1986, 0.1257, 0.7217], ["O", 0.6701, 0.233, 0.6121], ["O", 0.1513, 0.374, 0.7474], ["O", 0.35, 0.3634, 0.8023], ["O", 0.6692, 0.6821, 0.6736], ["Si", 0.9113, 0.7302, 0.8341], ["O", 0.1666, 0.7234, 0.8827], ["O", 0.5393, 0.5633, 0.9404], ["O", 0.6893, 0.7254, 0.9056], ["O", 0.8823, 0.4007, 0.4465], ["O", 0.5657, 0.8864, 0.9489], ["Hf", 0.7919, 0.6937, 0.7154], ["O", 0.2119, 0.0678, 0.5208], ["O", 0.34, 0.8536, 0.5536], ["Hf", 0.3461, 0.1395, 0.8688], ["O", 0.8961, 0.7494, 0.5067], ["O", 0.3492, 0.7393, 0.6685], ["Si", 0.2683, 0.8548, 0.6787], ["Si", 0.6703, 0.588, 0.9194], ["O", 0.0087, 0.0354, 0.6817], ["Si", 0.4568, 0.989, 0.9469], ["Hf", 0.5876, 0.1866, 0.7903], ["Si", 0.149, 0.2679, 0.6097], ["O", 0.608, 0.0228, 0.4602], ["O", 0.1395, 0.9827, 0.5971], ["O", 0.6495, 0.7023, 0.463], ["Hf", 0.057, 0.6785, 0.5139], ["O", 0.2819, 0.6136, 0.5593], ["O", 0.3229, 0.9696, 0.6527], ["Si", 0.6922, 0.4445, 0.5566], ["O", 0.8303, 0.8936, 0.4444], ["Hf", 0.0166, 0.2109, 0.8578], ["Si", 0.5978, 0.1088, 0.6198], ["Si", 0.5667, 0.8363, 0.749], ["Si", 0.212, 0.4807, 0.5568], ["O", 0.0209, 0.2346, 0.588], ["Si", 0.4878, 0.354, 0.7043], ["O", 0.7639, 0.3531, 0.6767], ["O", 0.122, 0.2957, 0.9548], ["O", 0.4705, 0.6873, 0.5157], ["O", 0.8562, 0.3038, 0.8735], ["O", 0.1668, 0.1495, 0.4468], ["Si", 0.0761, 0.1581, 0.6948], ["O", 0.2554, 0.8165, 0.8144], ["O", 0.7413, 0.0648, 0.9534], ["O", 0.7095, 0.0591, 0.7978], ["O", 0.8392, 0.6071, 0.8252], ["O", 0.0567, 0.9141, 0.9155], ["O", 0.4958, 0.7099, 0.7353], ["Si", 0.9957, 0.8927, 0.6708], ["O", 0.1834, 0.4095, 0.5992], ["O", 0.4114, 0.3672, 0.9798], ["Hf", 0.8954, 0.2042, 0.5476], ["O", 0.0698, 0.7905, 0.5598], ["O", 0.3677, 0.9098, 0.9787], ["Si", 0.3702, 0.4949, 0.8238], ["O", 0.8019, 0.3552, 0.544], ["O", 0.2962, 0.3946, 0.5285], ["O", 0.1563, 0.1088, 0.8852], ["O", 0.6247, 0.3018, 0.9272], ["O", 0.9222, 0.0787, 0.8323], ["O", 0.1196, 0.244, 0.6582], ["O", 0.7532, 0.1051, 0.5151], ["O", 0.1133, 0.3586, 0.8779], ["O", 0.4349, 0.1078, 0.7584], ["Si", 0.1818, 0.7045, 0.8336], ["O", 0.3699, 0.2683, 0.7074], ["O", 0.0113, 0.2048, 0.5044], ["Hf", 0.7374, 0.8846, 0.9228], ["O", 0.8598, 0.3243, 0.9733], ["O", 0.6783, 0.4973, 0.8802], ["Si", 0.1073, 0.1041, 0.4889], ["O", 0.2544, 0.4821, 0.9375], ["O", 0.0837, 0.5171, 0.5357], ["O", 0.9305, 0.9907, 0.5544], ["O", 0.5609, 0.3869, 0.5486], ["O", 0.379, 0.3483, 0.4447], ["Si", 0.0232, 0.909, 0.5833], ["Hf", 0.4757, 0.4064, 0.9207], ["O", 0.3224, 0.2815, 0.9065], ["O", 0.5389, 0.9122, 0.7059], ["O", 0.4986, 0.8902, 0.7881], ["O", 0.874, 0.5381, 0.7201], ["Hf", 0.8295, 0.9116, 0.5084], ["O", 0.2492, 0.5782, 0.8243], ["O", 0.5094, 0.0401, 0.5838], ["Si", 0.6293, 0.1396, 0.4897], ["Si", 0.5886, 0.6196, 0.4971], ["Si", 0.0279, 0.3148, 0.7633], ["O", 0.446, 0.4837, 0.7223], ["O", 0.145, 0.0641, 0.9683], ["O", 0.0779, 0.618, 0.4506]]}, "definitions": "The barrier for holes is the channel's valence edge less the insulator's, and that for electrons is the insulator's conduction edge less the channel's. By our own rule, the glass's valence edge passes over one filled level for every 20 anions, which in oxides usually puts it 0.2 to 0.7 eV under the highest, and with nitrogen can put it further. Its conduction edge passes over up to as many empty levels that are spread over fewer than ten atoms.", "run_times": ["r²SCAN and HSE06 on the channel's crystal in our DFT code (8 atoms): 49 s on 16 vCPUs (AMD EPYC).", "melt, quench and vibrations of the glass with PET-MAD, 6 runs (105 atoms): 2,410 to 2,754 s each on 4 vCPUs (AMD EPYC).", "r²SCAN relaxation of the glass in our DFT code, 6 runs (105 atoms): 123 to 707 s each on 16 vCPUs (AMD EPYC, Intel Xeon).", "levels of the glass in our DFT code, once with HSE06 and twice with dielectric-dependent PBE0, 6 runs (105 atoms): 325 to 522 s each on 16 vCPUs (AMD EPYC).", "melt and quench of the insulator on the channel with PET-MAD, 10 runs (235 atoms): 543 to 1,776 s each on 16 vCPUs (AMD EPYC, Intel Xeon).", "r²SCAN relaxation of the stack in our DFT code, 10 runs (235 atoms): 222 to 761 s each on 16 vCPUs (AMD EPYC, Intel Xeon)."]}